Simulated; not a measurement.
{"series": "Ions by the loss of Br from AsCl₃₋ₙBrₙ, in the gas", "what_changes": "the number of Cl ligands that Br replaces, n", "about": "These values are gathered from the members' own records, and the series may have further members that aren't given here. A pair of members is compared in the methods that have both. The methods disagree on it if two put it in opposite orders, each by more than any stated margin, and it's otherwise too close to tell if one is within that margin. Signs are counted likewise. A percentage is null where the mean size is within the margin. Agreement between methods doesn't show that they're right.", "quantities": [{"quantity": "the threshold at 0 K of dissociative attachment, with the electron on what is lost, in eV", "methods_and_checks": ["A threshold is the least energy that an electron has to bring for the parts at rest, with no barrier or resonance calculated, and a negative one means that the step gives out energy. Single points in PySCF, in a triple-zeta basis with diffuse functions (quadruple zeta for CCSD(T)), on ωB97X-D3(BJ) structures, with a shared spin–orbit shift and, unless the value is vertical, zero-point energy. A member may never have been made. Each ion has the lowest form that any start reached. Other isomers weren't searched for, and may lie lower. Thresholds of attachment aren't checked against measurements."], "members": [{"member": "e⁻ + AsCl2Br → AsCl2 + Br⁻", "ωB97M-V": -0.75, "PBE0-D3(BJ)": -0.65, "r²SCAN-D4": -0.69, "B2GP-PLYP-D3(BJ)": -0.67, "CCSD(T)": -0.73}, {"member": "e⁻ + AsClBr2 → AsClBr + Br⁻", "ωB97M-V": -0.77, "PBE0-D3(BJ)": -0.67, "r²SCAN-D4": -0.72, "B2GP-PLYP-D3(BJ)": -0.69, "CCSD(T)": -0.76}, {"member": "e⁻ + AsBr3 → AsBr2 + Br⁻", "ωB97M-V": -0.79, "PBE0-D3(BJ)": -0.69, "r²SCAN-D4": -0.74, "B2GP-PLYP-D3(BJ)": -0.71, "CCSD(T)": -0.78}], "agreement": {"margin": 0.05, "all methods": {"on_each_member's_sign": {"agree": 3, "disagree": 0}, "on_each_pair's_order": {"agree": 0, "disagree": 0, "too_close_to_tell": 3}}, "PBE0-D3(BJ) against ωB97M-V": {"on_each_member's_sign": {"agree": 3, "disagree": 0}, "on_each_pair's_order": {"agree": 0, "disagree": 0, "too_close_to_tell": 3}, "mean_difference": 0.1, "mean_absolute_difference_as_percent_of_the_mean_size": 13.0, "mean_absolute_difference_in_changes_between_members_as_percent_of_their_mean_size": null}, "r²SCAN-D4 against ωB97M-V": {"on_each_member's_sign": {"agree": 3, "disagree": 0}, "on_each_pair's_order": {"agree": 0, "disagree": 0, "too_close_to_tell": 3}, "mean_difference": 0.0533, "mean_absolute_difference_as_percent_of_the_mean_size": 6.9, "mean_absolute_difference_in_changes_between_members_as_percent_of_their_mean_size": null}, "B2GP-PLYP-D3(BJ) against ωB97M-V": {"on_each_member's_sign": {"agree": 3, "disagree": 0}, "on_each_pair's_order": {"agree": 0, "disagree": 0, "too_close_to_tell": 3}, "mean_difference": 0.08, "mean_absolute_difference_as_percent_of_the_mean_size": 10.4, "mean_absolute_difference_in_changes_between_members_as_percent_of_their_mean_size": null}, "CCSD(T) against ωB97M-V": {"on_each_member's_sign": {"agree": 3, "disagree": 0}, "on_each_pair's_order": {"agree": 0, "disagree": 0, "too_close_to_tell": 3}, "mean_difference": 0.0133, "mean_absolute_difference_as_percent_of_the_mean_size": 1.7, "mean_absolute_difference_in_changes_between_members_as_percent_of_their_mean_size": null}}}, {"quantity": "the threshold at 0 K of dissociative ionisation, in eV", "methods_and_checks": ["A threshold is the least energy that an electron has to bring for the parts at rest, with no barrier or resonance calculated, and a negative one means that the step gives out energy. Single points in PySCF, in a triple-zeta basis with diffuse functions (quadruple zeta for CCSD(T)), on ωB97X-D3(BJ) structures, with a shared spin–orbit shift and, unless the value is vertical, zero-point energy. A member may never have been made. Each ion has the lowest form that any start reached. Other isomers weren't searched for, and may lie lower. The check that follows covers only the members that are marked as within it. On 16 measured thresholds of dissociative ionisation (of halomethanes, three hydrides and three carbonyls), ωB97M-V is off by a mean of 0.25 eV (2.1%), which passes the limit of 3% that was set beforehand, as do its trends."], "members": [{"member": "e⁻ + AsCl2Br → AsCl2⁺ + Br + 2 e⁻", "ωB97M-V": 11.09, "PBE0-D3(BJ)": 11.28, "r²SCAN-D4": 11.3, "B2GP-PLYP-D3(BJ)": 11.16, "CCSD(T)": 11.14}, {"member": "e⁻ + AsClBr2 → AsClBr⁺ + Br + 2 e⁻", "ωB97M-V": 10.97, "PBE0-D3(BJ)": 11.12, "r²SCAN-D4": 11.14, "B2GP-PLYP-D3(BJ)": 11.01, "CCSD(T)": 10.99}, {"member": "e⁻ + AsBr3 → AsBr2⁺ + Br + 2 e⁻", "ωB97M-V": 10.85, "PBE0-D3(BJ)": 10.98, "r²SCAN-D4": 10.98, "B2GP-PLYP-D3(BJ)": 10.87, "CCSD(T)": 10.86}], "agreement": {"margin": 0.05, "all methods": {"on_each_member's_sign": {"agree": 3, "disagree": 0}, "on_each_pair's_order": {"agree": 3, "disagree": 0}}, "PBE0-D3(BJ) against ωB97M-V": {"on_each_member's_sign": {"agree": 3, "disagree": 0}, "on_each_pair's_order": {"agree": 3, "disagree": 0}, "mean_difference": 0.157, "mean_absolute_difference_as_percent_of_the_mean_size": 1.4, "mean_absolute_difference_in_changes_between_members_as_percent_of_their_mean_size": 25.0}, "r²SCAN-D4 against ωB97M-V": {"on_each_member's_sign": {"agree": 3, "disagree": 0}, "on_each_pair's_order": {"agree": 3, "disagree": 0}, "mean_difference": 0.17, "mean_absolute_difference_as_percent_of_the_mean_size": 1.5, "mean_absolute_difference_in_changes_between_members_as_percent_of_their_mean_size": 33.3}, "B2GP-PLYP-D3(BJ) against ωB97M-V": {"on_each_member's_sign": {"agree": 3, "disagree": 0}, "on_each_pair's_order": {"agree": 3, "disagree": 0}, "mean_difference": 0.0433, "mean_absolute_difference_as_percent_of_the_mean_size": 0.4, "mean_absolute_difference_in_changes_between_members_as_percent_of_their_mean_size": 20.8}, "CCSD(T) against ωB97M-V": {"on_each_member's_sign": {"agree": 3, "disagree": 0}, "on_each_pair's_order": {"agree": 3, "disagree": 0}, "mean_difference": 0.0267, "mean_absolute_difference_as_percent_of_the_mean_size": 0.2, "mean_absolute_difference_in_changes_between_members_as_percent_of_their_mean_size": 16.7}}}, {"quantity": "the threshold at 0 K of dissociative attachment, with the electron on what remains, in eV", "methods_and_checks": ["A threshold is the least energy that an electron has to bring for the parts at rest, with no barrier or resonance calculated, and a negative one means that the step gives out energy. Single points in PySCF, in a triple-zeta basis with diffuse functions (quadruple zeta for CCSD(T)), on ωB97X-D3(BJ) structures, with a shared spin–orbit shift and, unless the value is vertical, zero-point energy. A member may never have been made. Each ion has the lowest form that any start reached. Other isomers weren't searched for, and may lie lower. Thresholds of attachment aren't checked against measurements."], "members": [{"member": "e⁻ + AsCl2Br → AsCl2⁻ + Br", "note": "The methods disagree on the spin of AsCl2⁻: the triplet is lower in r²SCAN-D4, by up to 0.04 eV. The relaxed AsCl2⁻ is taken as the singlet in every method.", "ωB97M-V": 0.72, "PBE0-D3(BJ)": 0.95, "r²SCAN-D4": 1.03, "B2GP-PLYP-D3(BJ)": 0.86, "CCSD(T)": 0.74}, {"member": "e⁻ + AsClBr2 → AsClBr⁻ + Br", "note": "The methods disagree on the spin of AsClBr⁻: the triplet is lower in PBE0-D3(BJ) and r²SCAN-D4, by up to 0.08 eV. The relaxed AsClBr⁻ is taken as the singlet in every method.", "ωB97M-V": 0.62, "PBE0-D3(BJ)": 0.86, "r²SCAN-D4": 0.93, "B2GP-PLYP-D3(BJ)": 0.77, "CCSD(T)": 0.63}, {"member": "e⁻ + AsBr3 → AsBr2⁻ + Br", "note": "The methods disagree on the spin of AsBr2⁻: the triplet is lower in PBE0-D3(BJ) and r²SCAN-D4, by up to 0.12 eV. The relaxed AsBr2⁻ is taken as the singlet in every method.", "ωB97M-V": 0.53, "PBE0-D3(BJ)": 0.78, "r²SCAN-D4": 0.85, "B2GP-PLYP-D3(BJ)": 0.69, "CCSD(T)": 0.53}], "agreement": {"margin": 0.05, "all methods": {"on_each_member's_sign": {"agree": 3, "disagree": 0}, "on_each_pair's_order": {"agree": 3, "disagree": 0}}, "PBE0-D3(BJ) against ωB97M-V": {"on_each_member's_sign": {"agree": 3, "disagree": 0}, "on_each_pair's_order": {"agree": 3, "disagree": 0}, "mean_difference": 0.24, "mean_absolute_difference_as_percent_of_the_mean_size": 38.5, "mean_absolute_difference_in_changes_between_members_as_percent_of_their_mean_size": 10.5}, "r²SCAN-D4 against ωB97M-V": {"on_each_member's_sign": {"agree": 3, "disagree": 0}, "on_each_pair's_order": {"agree": 3, "disagree": 0}, "mean_difference": 0.313, "mean_absolute_difference_as_percent_of_the_mean_size": 50.3, "mean_absolute_difference_in_changes_between_members_as_percent_of_their_mean_size": 5.3}, "B2GP-PLYP-D3(BJ) against ωB97M-V": {"on_each_member's_sign": {"agree": 3, "disagree": 0}, "on_each_pair's_order": {"agree": 3, "disagree": 0}, "mean_difference": 0.15, "mean_absolute_difference_as_percent_of_the_mean_size": 24.1, "mean_absolute_difference_in_changes_between_members_as_percent_of_their_mean_size": 10.5}, "CCSD(T) against ωB97M-V": {"on_each_member's_sign": {"agree": 3, "disagree": 0}, "on_each_pair's_order": {"agree": 3, "disagree": 0}, "mean_difference": 0.01, "mean_absolute_difference_as_percent_of_the_mean_size": 1.6, "mean_absolute_difference_in_changes_between_members_as_percent_of_their_mean_size": 10.5}}}]}